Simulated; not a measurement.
{"series": "Core levels of the products of the adsorption of AsH3 on bare silicides and aluminides", "what_changes": "the compound", "about": "These values are gathered from the members' own records, and the series may have further members that aren't given here. A pair of members is compared in the methods that have both. The methods disagree on it if two put it in opposite orders, each by more than any stated margin, and it's otherwise too close to tell if one is within that margin. Signs are counted likewise. A percentage is null where the mean size is within the margin. Agreement between methods doesn't show that they're right.", "quantities": [{"quantity": "As 3d5/2 binding energy from the Fermi level, in eV", "methods_and_checks": ["Plane-wave PAW DFT in VASP 6.6.1, as the difference of total energies with and without a core hole, corrected on a surface for the hole's periodic images. Each functional takes the same structure, which r²SCAN+rVV10 in our DFT code relaxed, mostly from a learned potential's proposal. Each element's binding energies are tied to one measured line, so the functionals' agreement on their size shows little, and it's their changes between members that test them. The runs have a frozen core, and on our test molecules r²SCAN's 2p shifts of Al, Si, P and S were on average 6 to 7% larger than all-electron PySCF's, by up to 0.6 eV, and some metals' were off by as large a share or more. A small shift whose initial- and final-state parts nearly cancel can be off by a larger one. A member with unlike atoms of an element gives the sort that its note names. Unless the quantity names an element, that atom can be of another element from one member to the next, as the one that binds comes first. Outside metals each face has its own zero, its vacuum level, so a change of binding energy between faces includes that of their potentials, and spectra wouldn't show it as it stands. Members can differ in their site and coverage, and their own records have the known errors."], "members": [{"member": "bare C54-TiSi₂(001)", "note": "3d5/2 of As in AsH2, bonded to 2 H, and to Si and Ti of the surface; its sort is unchecked against measurements", "r²SCAN": 41.82, "RPBE": 41.82, "PBEsol": 41.8}, {"member": "bare NiSi(010), in the setting Pnma, whose b is the shortest axis", "note": "3d5/2 of As in AsH, bonded to H, and to Si and 2 Ni of the surface; its sort is unchecked against measurements", "r²SCAN": 40.91, "RPBE": 41.0, "PBEsol": 41.02}, {"member": "bare NiAl(110)", "note": "3d5/2 of As in AsH, bonded to H, and to 2 Ni and 2 Al of the surface; its sort is unchecked against measurements", "r²SCAN": 40.95, "RPBE": 41.05, "PBEsol": 41.07}, {"member": "bare RuAl(110)", "note": "3d5/2 of As in AsH, bonded to H, and to 2 Ru and Al of the surface; its sort is unchecked against measurements", "r²SCAN": 40.48, "RPBE": 40.6, "PBEsol": 40.62}], "agreement": {"margin": 0.1, "all methods": {"on_each_member's_sign": {"agree": 4, "disagree": 0}, "on_each_pair's_order": {"agree": 5, "disagree": 0, "too_close_to_tell": 1}}, "RPBE against r²SCAN": {"on_each_member's_sign": {"agree": 4, "disagree": 0}, "on_each_pair's_order": {"agree": 5, "disagree": 0, "too_close_to_tell": 1}, "mean_difference": 0.0775, "mean_absolute_difference_as_percent_of_the_mean_size": 0.2, "mean_absolute_difference_in_changes_between_members_as_percent_of_their_mean_size": 9.1}, "PBEsol against r²SCAN": {"on_each_member's_sign": {"agree": 4, "disagree": 0}, "on_each_pair's_order": {"agree": 5, "disagree": 0, "too_close_to_tell": 1}, "mean_difference": 0.0875, "mean_absolute_difference_as_percent_of_the_mean_size": 0.2, "mean_absolute_difference_in_changes_between_members_as_percent_of_their_mean_size": 12.1}}}, {"quantity": "shift from free AsH3's As bonded to 3 H, in eV", "methods_and_checks": ["Plane-wave PAW DFT in VASP 6.6.1, as the difference of total energies with and without a core hole, corrected on a surface for the hole's periodic images. Each functional takes the same structure, which r²SCAN+rVV10 in our DFT code relaxed, mostly from a learned potential's proposal. Each element's binding energies are tied to one measured line, so the functionals' agreement on their size shows little, and it's their changes between members that test them. The runs have a frozen core, and on our test molecules r²SCAN's 2p shifts of Al, Si, P and S were on average 6 to 7% larger than all-electron PySCF's, by up to 0.6 eV, and some metals' were off by as large a share or more. A small shift whose initial- and final-state parts nearly cancel can be off by a larger one. A member with unlike atoms of an element gives the sort that its note names. Unless the quantity names an element, that atom can be of another element from one member to the next, as the one that binds comes first. Outside metals each face has its own zero, its vacuum level, so a change of binding energy between faces includes that of their potentials, and spectra wouldn't show it as it stands. Members can differ in their site and coverage, and their own records have the known errors."], "members": [{"member": "bare C54-TiSi₂(001)", "note": "3d5/2 of As in AsH2, bonded to 2 H, and to Si and Ti of the surface; counted from free AsH3's As bonded to 3 H; its sort is unchecked against measurements", "r²SCAN": -3.36, "RPBE": -3.44, "PBEsol": -3.25}, {"member": "bare NiSi(010), in the setting Pnma, whose b is the shortest axis", "note": "3d5/2 of As in AsH, bonded to H, and to Si and 2 Ni of the surface; counted from free AsH3's As bonded to 3 H; its sort is unchecked against measurements", "r²SCAN": -3.32, "RPBE": -3.38, "PBEsol": -3.15}, {"member": "bare NiAl(110)", "note": "3d5/2 of As in AsH, bonded to H, and to 2 Ni and 2 Al of the surface; counted from free AsH3's As bonded to 3 H; its sort is unchecked against measurements", "r²SCAN": -3.17, "RPBE": -3.25, "PBEsol": -3.02}, {"member": "bare RuAl(110)", "note": "3d5/2 of As in AsH, bonded to H, and to 2 Ru and Al of the surface; counted from free AsH3's As bonded to 3 H; its sort is unchecked against measurements", "r²SCAN": -3.72, "RPBE": -3.74, "PBEsol": -3.49}], "agreement": {"margin": 0.1, "all methods": {"on_each_member's_sign": {"agree": 4, "disagree": 0}, "on_each_pair's_order": {"agree": 5, "disagree": 0, "too_close_to_tell": 1}}, "RPBE against r²SCAN": {"on_each_member's_sign": {"agree": 4, "disagree": 0}, "on_each_pair's_order": {"agree": 5, "disagree": 0, "too_close_to_tell": 1}, "mean_difference": -0.06, "mean_absolute_difference_as_percent_of_the_mean_size": 1.8, "mean_absolute_difference_in_changes_between_members_as_percent_of_their_mean_size": 11.8}, "PBEsol against r²SCAN": {"on_each_member's_sign": {"agree": 4, "disagree": 0}, "on_each_pair's_order": {"agree": 5, "disagree": 0, "too_close_to_tell": 1}, "mean_difference": 0.165, "mean_absolute_difference_as_percent_of_the_mean_size": 4.9, "mean_absolute_difference_in_changes_between_members_as_percent_of_their_mean_size": 22.5}}}, {"quantity": "shift from the substrate's own line, of a surface atom that the species has changed, in eV", "methods_and_checks": ["Plane-wave PAW DFT in VASP 6.6.1, as the difference of total energies with and without a core hole, corrected on a surface for the hole's periodic images. Each functional takes the same structure, which r²SCAN+rVV10 in our DFT code relaxed, mostly from a learned potential's proposal. Each element's binding energies are tied to one measured line, so the functionals' agreement on their size shows little, and it's their changes between members that test them. The runs have a frozen core, and on our test molecules r²SCAN's 2p shifts of Al, Si, P and S were on average 6 to 7% larger than all-electron PySCF's, by up to 0.6 eV, and some metals' were off by as large a share or more. A small shift whose initial- and final-state parts nearly cancel can be off by a larger one. A member with unlike atoms of an element gives the sort that its note names. Unless the quantity names an element, that atom can be of another element from one member to the next, as the one that binds comes first. Outside metals each face has its own zero, its vacuum level, so a change of binding energy between faces includes that of their potentials, and spectra wouldn't show it as it stands. Members can differ in their site and coverage, and their own records have the known errors."], "members": [{"member": "bare C54-TiSi₂(001)", "note": "2p3/2 of surface Ti bonded to H and 8 Si, and to As of the species; its sort is unchecked against measurements", "r²SCAN": 0.58, "RPBE": 0.53, "PBEsol": 0.53}, {"member": "bare NiSi(010), in the setting Pnma, whose b is the shortest axis", "note": "2p3/2 of surface Ni bonded to 4 Si, and to As of the species; its sort is unchecked against measurements", "r²SCAN": -0.65, "RPBE": -0.63, "PBEsol": -0.63}, {"member": "bare NiAl(110)", "note": "2p3/2 of surface Ni bonded to H, 6 Al and 3 Ni, and to As of the species; its sort is unchecked against measurements", "r²SCAN": 0.01, "RPBE": 0.01, "PBEsol": 0.01}, {"member": "bare RuAl(110)", "note": "3d5/2 of surface Ru bonded to H, 6 Al and 4 Ru, and to As of the species; its sort is unchecked against measurements", "r²SCAN": 0.35, "RPBE": 0.32, "PBEsol": 0.31}], "agreement": {"margin": 0.1, "all methods": {"on_each_member's_sign": {"agree": 3, "disagree": 0, "too_close_to_tell": 1}, "on_each_pair's_order": {"agree": 6, "disagree": 0}}, "RPBE against r²SCAN": {"on_each_member's_sign": {"agree": 3, "disagree": 0, "too_close_to_tell": 1}, "on_each_pair's_order": {"agree": 6, "disagree": 0}, "mean_difference": -0.015, "mean_absolute_difference_as_percent_of_the_mean_size": 6.3, "mean_absolute_difference_in_changes_between_members_as_percent_of_their_mean_size": 6.0}, "PBEsol against r²SCAN": {"on_each_member's_sign": {"agree": 3, "disagree": 0, "too_close_to_tell": 1}, "on_each_pair's_order": {"agree": 6, "disagree": 0}, "mean_difference": -0.0175, "mean_absolute_difference_as_percent_of_the_mean_size": 6.9, "mean_absolute_difference_in_changes_between_members_as_percent_of_their_mean_size": 6.2}}}]}